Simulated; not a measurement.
{"formula": "Ba6BiAs2Br3", "space_group": "C2/m", "property": "relaxed structure and formation energy", "method": {"name": "r²SCAN+rVV10", "program": "dft"}, "notes": ["A learned potential took the relaxation's first steps, and DFT finished it. No distortion of lower symmetry was looked for, except any that an order of spins or orbitals brings, so the crystal may be unstable against one.", "The values with spin–orbit coupling rest on a further run, with no atom moved. All the others leave it out.", "The hull is built from a list of measured and predicted phases of these elements, in the same method. Most of those were relaxed by a learned potential and then loosely by DFT, which in a few left the potential's cell as it was.", "Without spin–orbit coupling, which lowers free atoms of Tl, Pb, Bi and Po, the cohesive energy is too high.", "A label such as Ba1 counts that element's sites, in the structure's order.", "The formation energy is relative to bcc Ba, rhombohedral Bi, grey As and solid Br₂.", "Our list of phases has no other structure of this formula, so none was compared.", "Without spin–orbit coupling, the gap in r²SCAN+rVV10 of a compound of Pb, Bi or Po can be far wider than the real one, as it is in PbTe and Bi₂Te₃.", "With spin–orbit coupling a gap in r²SCAN+rVV10 is usually too narrow, so it needn't be nearer the real one than the gap without."], "values": {"formation_energy_eV_per_atom": -1.82, "energy_above_hull_meV_per_atom": 26, "cohesive_energy_eV_per_atom": 4.03, "band_gap_eV": 0.83, "gap_is_direct": false, "least_direct_gap_eV": 0.85, "density_g_per_cm3": 4.97, "volume_Å3_per_atom": 39.58, "magnetic_order": "none", "formation_energy_with_spin_orbit_eV_per_atom": -1.817, "band_gap_with_spin_orbit_eV": 0.59, "least_direct_gap_with_spin_orbit_eV": 0.63, "dimensions_of_bonding": 3, "is_polar": false, "nearest_neighbours_Å": {"Ba–As": 3.24, "Ba–Bi": 3.39, "Ba–Br": 3.43}, "neighbours": {"Ba1": "2 As at 3.27 Å, 1 Bi at 3.42 Å and 3 Br (1 at 3.43 and 2 at 3.58 Å)", "Ba2": "3 As (1 at 3.24 and 2 at 3.26 Å) and 3 Br (2 at 3.54 and 1 at 3.56 Å) [BaAs₃Br₃ octahedron, angles 87 to 96°]", "Ba3": "1 As at 3.26 Å, 2 Bi at 3.39 Å and 3 Br (2 at 3.44 and 1 at 3.58 Å) [BaAsBr₃, with angles of 88, 90, 91 and 178°]", "Bi": "6 Ba (4 at 3.39 and 2 at 3.42 Å) [octahedron, angles 83 to 97°]", "As": "6 Ba (1 at 3.24, 3 at 3.26 and 2 at 3.27 Å)", "Br1": "6 Ba (4 at 3.44 and 2 at 3.56 Å)", "Br2": "6 Ba (1 at 3.43, 2 at 3.54 and 3 at 3.58 Å)"}, "lowest_mixture_of_other_formulas": [{"formula": "Ba2AsBr", "space_group": "R-3m", "share_of_atoms": 0.667, "formation_energy_eV_per_atom": -1.892, "structure_is_from": "OQMD"}, {"formula": "Ba5Bi3Br", "space_group": "P6_3/mcm", "share_of_atoms": 0.25, "formation_energy_eV_per_atom": -1.485, "structure_is_from": "our own calculations"}, {"formula": "BaBr2", "space_group": "Pnma", "share_of_atoms": 0.083, "formation_energy_eV_per_atom": -2.556, "structure_is_from": "the Materials Project"}], "energy_above_that_mixture_meV_per_atom": 26}, "structure": {"cell": {"a": 20.892, "b": 4.853, "c": 9.573, "beta": 101.84}, "sites": [["Ba", "4i", 0.1663, 0, 0.1083], ["Ba", "4i", 0.1739, 0, 0.5688], ["Ba", "4i", 0.4912, 0, 0.7494], ["Bi", "2a", 0, 0, 0], ["As", "4i", 0.3322, 0, 0.6617], ["Br", "2c", 0, 0, 0.5], ["Br", "4i", 0.3336, 0, 0.1662]], "relaxed_in": "r²SCAN+rVV10", "before_relaxation": {"source": "a calculated one from the Alexandria database", "space_group": "C2/m", "cell": {"a": 21.376, "b": 4.892, "c": 9.81, "beta": 103.11}, "sites": [["Ba", "4i", 0.1656, 0, 0.1106], ["Ba", "4i", 0.1752, 0, 0.5662], ["Ba", "4i", 0.4897, 0, 0.7508], ["Bi", "2a", 0, 0, 0], ["As", "4i", 0.332, 0, 0.6619], ["Br", "2c", 0, 0, 0.5], ["Br", "4i", 0.3326, 0, 0.1669]]}}, "notes_on_the_results": {"notes": ["Through its 2 As and 3 Br, Ba1 shares edges with 8 Ba, and corners with 9 Ba (Ba–As/Br–Ba 88 to 178°). Through its 3 As and 3 Br, Ba2 shares edges with 12 Ba, and corners with 6 Ba (Ba–As/Br–Ba 177 to 180°). Through its 1 As and 3 Br, Ba3 shares edges with 5 Ba, and corners with 10 Ba (Ba–As/Br–Ba 88 to 180°). That count leaves out Bi.", "No moments survive from a start with parallel spins.", "The band gap is indirect, from Γ to the zone-boundary point k = (1, 0, 0). The least direct gap lies at the zone-boundary point k = (1, 0, 0). Here k is in the reciprocal axes of the conventional cell.", "Spin–orbit coupling changes the gap by at most a third, and on average narrows the direct gaps by under a third of the least one, so the bands are taken not to be inverted by it."], "on_the_method": {"known_error": "On compounds with a large volume per atom in our tests, it missed measured formation enthalpies by 0.06 eV per atom and volumes by 1.7% on average. Its competing phases and elements may have used any of our builds. Put on one zero, their energies agreed within 0.13 meV per atom in nine of ten, but about one magnetic run in fifty ended in another state."}}, "run_times": {"relaxation_and_ground_state": ["The learned potential PET-MAD, first guess at the structure, which DFT may not use (12 atoms): 15 s on 4 vCPUs (Intel Xeon).", "r²SCAN+rVV10 single point, 2 runs (12 atoms): 13 s (24 k-points) and 21 s (25 k-points, spin-polarised) on 4 vCPUs (Intel Xeon).", "r²SCAN+rVV10 relaxation, 2 runs (12 atoms): 15 s (25 k-points, 6 steps) and 15 s (96 k-points, 2 steps) on 16 vCPUs (Intel Xeon).", "r²SCAN+rVV10 single point with band energies, 3 runs (12 atoms, 60 k-points): from 14 s (bands at 45 k-points) to 19 s (bands at 108 k-points) on 16 vCPUs (Intel Xeon), summing to 47 s.", "r²SCAN+rVV10+SOC single point with band energies, 2 runs (12 atoms, 24 k-points): 9 s (bands at 11 k-points) and 27 s (with a search for the band edges over many further k-points) on 16 vCPUs.", "Together these used 33 vCPU-minutes."]}}